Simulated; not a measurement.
{"formula": "BaRh2Sn2", "space_group": "P4/nmm", "property": "Mössbauer parameters", "of": {"nucleus": "119Sn"}, "method": {"name": "r²SCAN", "program": "dft", "known_error": "In our tests its isomer shifts missed 27 measured ones by 0.12 mm/s on average, and its splittings were typically a quarter off, and too large for tin(II)."}, "notes": ["The parameters are for atoms at rest. Velocities are for the γ ray of 23.87 keV. The splitting has the sign of eQVzz, for the excited level's tabulated quadrupole moment Q of −132 mb (Stone, IAEA, INDC(NDS)-0833, 2021). A site's number counts its element's sites in the structure's order.", "The isomer shift is against CaSnO₃ or SnO₂, from the density at the nucleus by a straight line that is fitted to the measured shifts of 27 sites. How well it ranks similar crystals hasn't been tested.", "Spin–orbit coupling is left out, which can move the gradients at and beside Sn. In our tests it moved some heavy elements' by next to nothing, and Bi's in Bi₂Se₃ by over half."], "values": {"sites": {"Sn1": {"isomer_shift_mm_per_s": 1.85, "quadrupole_splitting_mm_per_s": 0.82, "Vzz_1e21_V_per_m2": -9.88, "asymmetry": 0, "Vzz_axis": "along c"}, "Sn2": {"isomer_shift_mm_per_s": 1.82, "quadrupole_splitting_mm_per_s": 0.61, "Vzz_1e21_V_per_m2": -7.3, "asymmetry": 0, "Vzz_axis": "along c (towards a neighbouring Rh)"}}, "mean_isomer_shift_mm_per_s": 1.84}, "structure": {"origin_choice": 2, "cell": {"a": 4.625, "c": 10.904}, "sites": [["Ba", "2c", 0.25, 0.25, 0.2459], ["Rh", "2a", 0.75, 0.25, 0], ["Rh", "2c", 0.25, 0.25, 0.6271], ["Sn", "2b", 0.75, 0.25, 0.5], ["Sn", "2c", 0.25, 0.25, 0.8789]], "relaxed_in": "r²SCAN", "starting_structure": "a calculated one from the Open Quantum Materials Database"}, "ground_state": {"method": "r²SCAN", "program": "dft", "energy_above_hull_meV_per_atom": 22, "magnetic_order": "none"}, "notes_on_the_results": {"notes": ["By Löwdin's projections, Sn1's valence shell holds 1.36 s and 2.55 p electrons, of which the p orbital along the axis of Vzz holds 0.94 electrons, and the two across it 0.81 each on average; Sn2's valence shell holds 1.35 s and 2.67 p electrons, of which the p orbital along the axis of Vzz holds 0.95 electrons, and the two across it 0.86 each on average. These counts move charge from anions to cations, so they compare only between sites with like neighbours, and to about 0.03 electron. In our tests an imbalance of under 0.2 electron followed the gradient poorly. In a few test crystals an s electron was worth about +3.6 mm/s of shift, and a p electron −0.4.", "The remaining notes are on the crystal's structure and ground state.", "The crystal lies 22 meV per atom above another structure of this formula, one built by analogy with a form of BaRh₂Ge₂, in space group I4/mmm."]}, "run_times": {"this_property": ["r²SCAN single point with electric field gradients (10 atoms, 1,620 k-points): 35 s on 16 vCPUs (Intel Xeon).", "r²SCAN single point with electric field gradients (10 atoms, 784 k-points): 64 s on 4 vCPUs (Intel Xeon).", "r²SCAN single point (10 atoms, 384 k-points): 49 s on 4 vCPUs (Intel Xeon).", "Together these used 17 vCPU-minutes."]}}